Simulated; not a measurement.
{"film": "amorphous Ga₂O₃", "defect": "one added H", "method": "Plane-wave PAW DFT in VASP 6.6.1, with the potentials In_d, Ga_d_GW, Zn, O and H, at 450 eV, in a periodic amorphous cell of about 72 metal atoms, made self-consistent at the one k-point (¼, ¼, ¼). Each run begins with a rough one in PBEsol, which in a charged cell gives a BRMIX warning, as it starts from neutral atoms. Every run is a single point at a structure that r²SCAN relaxed in our DFT code, in a cell that a learned potential had quenched. A defect's structure is a minimum from a search about one site. It needn't be the lowest there, nor its charge the stable one. The cell has one defect for about 100 O, and a uniform background cancels any charge. Its O are matched to the perfect film's by the least movement, which also names any vacant site, and a distance from the defect is from the nearest of that site and its H. r²SCAN and LAK are meta-GGAs, and HSE06 is a screened hybrid. A shift is a core electron's binding energy, as XPS sees it, less its element's mean in the perfect cell. An initial-state shift has no hole, and is that of the depth of r²SCAN's 1s level, for the metals too. A shift with the hole comes from the cost in total energy of taking an electron from one atom's O 1s, In 3d, Ga 2p or Zn 2p shell and out of the cell, while the valence electrons relax, without spin, and the atoms and the other core electrons are held. That cost less the 1s level's depth is set against its mean over eight O, or two atoms of that metal, drawn at random from the perfect cell, and the difference is added to the initial-state shift. A defect's cell is aligned with the perfect one on the levels of the half of the atoms that lie furthest from the defect. The atoms described are any hydroxyl's O, the nearest metal to any H on metal and, where electrons are trapped, the nearby metal or pair of metals whose spheres gain most s electrons in r²SCAN. Beside an H, those must also match the metals that hold the electrons in our DFT code. If that leaves no O or no metal, the most changed one is added, which is that within 4 Å whose 1s level the defect moves most, up or down. In, Ga and Zn count as bonded to O within 2.65, 2.35 and 2.5 Å, and to H within 2.45, 2.2 and 2.25, and H to O within 1.3.", "film's_making": "The film is modelled by 8 cubic, periodic and stoichiometric cells of 180 atoms, with no surface and no hydrogen of their own. A learned potential cooled each from a melt, at 10 K/ps from 1,900 to 700 K, at no pressure. r²SCAN relaxed the cells to zero pressure, though a cube keeps a shear stress of about 1 GPa, and aged them: it put a vacancy (neutral, and +2) or a proton at each O, or a hydride beside each metal atom, relaxed, undid that and relaxed again, and kept any form that was over 0.04 eV lower with no O–O or metal–metal bond. A wider search can still find lower ones. A sputtered or ALD film isn't made so, and its structure may differ.", "known_errors": "An initial-state shift can have the wrong sign beside a defect: in our first 450 or so defects, r²SCAN's hole added 0.4 to 1.0 eV at a hydroxyl, and took 0.3 to 1.0 eV from a metal with trapped electrons, 0.2 ± 0.1 from a hydride's metal and 0.1 ± 0.2 from an O beside a vacancy. Beside a charged defect that was alone, with no free carriers, the shifts would be roughly 0.2 eV higher for each positive charge and lower for each negative one, which can be 100% of them, and that isn't added. The few drawn atoms leave the zero of the shifts with a hole unsure by about 0.04 eV, or 8% of a shift of 0.5 eV. In five defects' cells, a cutoff of 600 eV or four k-points moved r²SCAN's shifts by at most 0.01 eV, or 2% of their mean size. Between gases, such shifts were within about 5% of those of PySCF with all electrons, though each metal had only two or three gases. No larger cell was tried, and no second code has repeated a film.", "lab_check": "Against hydroxyls' measured O 1s shifts in eight crystalline hydroxides and oxyhydroxides, r²SCAN's were 14% (0.16 eV) off on average, mostly too small, which passes our bar of 25%. LAK's and HSE06's were 12% off. In amorphous InGaZnO₄, ZnGa₂O₄ and ZnAl₂O₄, seven separations of O 1s from a metal's line, less the same in that metal's own oxide, were 92% (0.23 eV) off in r²SCAN, which misses that bar, though the sources themselves scatter by 0.1 to 0.3 eV. The shifts of metal–metal bonds in GaSe and InSe had the right sign and were 33% too small, but are too few for a test. No shift at a vacancy or a hydride was checked.", "series": "XPS shifts: added H atoms in amorphous Ga₂O₃", "cell": {"name": "cell 6, site 112", "atoms_with_no_defect": "Ga72 O108", "side_Å": 12.91, "film's_density_g/cm³": 5.26}, "charge": "+1", "hydrogen_is": "a hydroxyl", "atoms_within_4_Å_of_the_defect_or_described_below,_by_their_numbers_in_this_cell,_xyz_in_Å": "H 180: 0.00 0.00 0.00; O 113: 0.85 0.36 -0.28; O 85: -1.30 0.24 -1.58; Ga 44: 0.58 0.63 -2.22; Ga 8: 1.95 0.77 1.17; O 150: -1.77 0.67 1.94; Ga 2: -2.16 1.64 -0.73; O 93: -1.04 2.61 0.39; O 112: -1.28 -2.47 0.81; O 79: 2.19 -1.01 1.78; Ga 4: -1.79 -1.25 2.06; O 128: 1.03 1.47 2.53; O 105: 1.35 -2.80 -0.38; O 81: 1.18 -1.06 -2.75; Ga 40: -0.72 2.22 2.37; Ga 6: 0.47 -2.62 -2.02; Ga 47: 2.82 -1.95 0.30; Ga 24: -2.14 -0.99 -2.63; O 129: -1.39 -2.55 -2.03; O 171: 2.49 1.07 -2.36; O 178: -0.51 -1.22 3.39; O 167: 3.09 1.95 0.44; O 97: -0.05 1.97 -3.29; Ga 16: 0.19 -3.76 0.78; Ga 20: 1.19 -1.93 3.11", "atoms": [{"line": "O 1s of atom 113", "is": "a hydroxyl's O", "neighbours_(and_how_many_O_each_metal_has)": "Ga at 1.87 Å (4 O), Ga at 1.98 Å (5 O); H at 0.967 Å", "from_the_defect_Å": 0.97, "in_the_perfect_film": "Ga at 1.81 Å (4 O), Ga at 1.89 Å (5 O), Ga at 2.19 Å (5 O)", "moved_from_there_Å": 0.58, "initial-state_shift_in_r²SCAN_eV": 1.04, "of_which_the_change_from_the_perfect_film_eV": 1.58, "shift_with_the_hole_eV": {"r²SCAN": 1.73, "LAK": 1.88, "HSE06": 1.76}}, {"line": "Ga 2p of atom 8", "is": "the most changed metal within 4 Å", "neighbours": "O at 1.78, 1.80, 1.87 and 1.90 Å; nearest metal Ga at 2.99 Å", "from_the_defect_Å": 2.41, "in_the_perfect_film": "O at 1.78, 1.81, 1.84 and 1.96 Å; nearest metal Ga at 2.77 Å", "moved_from_there_Å": 0.07, "initial-state_shift_in_r²SCAN_eV": 0.29, "of_which_the_change_from_the_perfect_film_eV": 0.43, "shift_with_the_hole_eV": {"r²SCAN": 0.4, "LAK": 0.36, "HSE06": 0.44}}], "other_atoms_within_4_Å": {"columns": "the atom (and its neighbours), its distance from the defect in Å, its initial-state shift in r²SCAN, and the change in that from the perfect film, in eV", "rows": ["O 85 (Ga3) 2.06 0.41 0.14", "Ga 44 (5 O) 2.38 0.14 0.20", "O 150 (Ga3) 2.71 -0.17 0.10", "Ga 2 (4 O) 2.81 0.15 0.02", "O 93 (Ga3) 2.84 -0.03 0.03", "O 112 (Ga3) 2.90 0.22 0.10", "O 79 (Ga3) 3.00 1.07 0.61", "Ga 4 (4 O) 3.01 0.25 0.04", "O 128 (Ga3) 3.10 0.07 0.09", "O 105 (Ga3) 3.13 0.79 0.19", "O 81 (Ga3) 3.17 0.30 0.21", "Ga 40 (5 O) 3.33 0.16 0.14", "Ga 6 (4 O) 3.34 0.23 0.10", "Ga 47 (4 O, was 5 O) 3.44 0.66 0.28", "Ga 24 (4 O) 3.54 -0.14 0.08", "O 129 (Ga3) 3.54 0.30 0.09", "O 171 (Ga3) 3.59 0.01 0.21", "O 178 (Ga3) 3.64 0.54 0.15", "O 167 (Ga3) 3.68 0.18 0.19", "O 97 (Ga3) 3.84 -0.10 -0.14", "Ga 16 (5 O) 3.84 0.23 0.01", "Ga 20 (4 O) 3.85 0.56 0.13"]}, "initial-state_shifts_in_r²SCAN_of_the_cell's_107_O_other_than_a_hydroxyl's": {"mean_change_from_the_perfect_film_of_the_13_within_4_Å_eV": 0.15, "greatest_eV": {"here": 1.19, "at_the_same_sites_in_the_perfect_film": 1.18}, "number_over_+0.8_eV": {"here": 5, "at_the_same_sites_in_the_perfect_film": 2}}, "rough_addition_to_the_shifts_beside_the_defect_if_it_were_alone,_with_no_background_or_free_carriers,_as_a_point_charge_in_the_film's_calculated_static_permittivity_eV": 0.23, "mean_seconds_for_one_hole_on_16_vCPUs,_with_the_last_two_starting_from_r²SCAN's_orbitals": {"the start in PBEsol": 228, "r²SCAN": 300, "LAK": 344, "HSE06": 2377}, "run_times": ["r²SCAN ground state, with core levels and field gradients, in VASP, 2 runs (180 to 181 atoms): 604 to 647 s each on 16 vCPUs (AMD EPYC, Intel Xeon).", "single points with a core hole in r²SCAN, then LAK, then HSE06, in VASP, 2 runs (181 atoms): 2,831 to 3,668 s each on 16 vCPUs (Intel Xeon).", "LAK ground state, with core levels and field gradients, in VASP (181 atoms): 952 s on 16 vCPUs (AMD EPYC).", "HSE06 ground state, with core levels and field gradients, in VASP (181 atoms): 3,293 s on 16 vCPUs (Intel Xeon)."]}